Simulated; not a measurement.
{"material": "amorphous SiO₂/largely crystalline HfO₂ with an oxide layer of 50% Dy and 50% Lu", "family": "dipole layers between amorphous silica and largely crystalline hafnia", "design": {"dopant": "Lu", "codopant": "Dy", "share": 50}, "added_cations_1e14_per_cm2": {"Dy": 3.63, "Lu": 3.63}, "method": "Learned potentials made this structure. NEP89 quenched the two films, and PET-MAD relaxed them, and then, with every mass set to 25 u, melted the middle of the stack at 5000 K, held it at 3200 K for 4.5 ps, cooled it to 1400 K in 9 ps and then to 100 K, and relaxed it. r²SCAN in our DFT code at 500 eV (PAW, Γ point, dipole correction) then relaxed it for up to 12 steps, towards 0.12 eV/Å. Atoms tagged 0 stayed where the potentials put them, and those tagged 2 moved as one body. The undoped stacks' and crystalline oxides' values were calculated beforehand in our DFT code, with the same PAW files. A threshold shift is the vacuum step of a blank, which is the same stack with a layer of HfO₂, less this stack's. The learned potential is poor for open 4f shells, so it melted Y in place of Dy, and only the DFT relaxation tells the two apart. There Dy is trivalent, with its 4f electrons held in the core, so their levels are left out of the gap.", "check_against_measurements": "This method missed its check: for six elements, differences between mean shifts were 0.32 V off, where 0.25 was allowed and predicting no change gives 0.44. That supports a large change's direction, and not its size. The other quantities are unchecked. Measured with Dy alone, in other stacks: about −0.25 V from a 1 nm cap, of which an unknown share reached the interface (Van Elshocht et al., Journal of Vacuum Science and Technology B 27, 209, 2009). No measured shift was compared for Lu.", "limits": "There is no silicon channel, gate metal or fixed charge, and the layer was put at the interface by hand. The potentials have no explicit long-range electrostatics. PET-MAD's energies favour large dipoles more than r²SCAN's do, so it probably exaggerates differences between layers. The slab's free faces can set its gap. The melt's height is fixed by an assumed volume for each oxide, which the added thickness mostly repeats.", "note": "This is one small glass. Its step scatters from glass to glass by 0.6 to 1.2 V, depending on the layer, so only the mean of many is a prediction. A state's shares are as our DFT code divides it among the atoms, and another division would give other shares.", "caution": "Some of these results are doubtful; see the notes after them.", "zero_of_the_shifts": "The blank only adds HfO₂ to HfO₂, which should shift nothing, yet its vacuum step lies 0.26 ± 0.05 V from that of the stack with no layer, for an unknown cause. So the zero of these shifts is unsure by about that much, and those from the blank were mostly more negative than the measured ones.", "threshold_shift_of_all_cells_V": {"mean": -0.386, "standard_error": 0.072, "cells": 128, "mean_from_the_stack_with_no_layer": -0.121}, "r2SCAN": {"vacuum_step_hafnia_less_silica_eV": -0.541, "slab_gap_eV": 4.269, "highest_filled_state_shares": {"O": 0.94, "Si": 0.0, "Hf": 0.03, "Dy": 0.01, "Lu": 0.02}, "lowest_empty_state_shares": {"O": 0.6, "Si": 0.07, "Hf": 0.21, "Dy": 0.08, "Lu": 0.05}, "threshold_shift_V": -1.081, "largest_force_left_eV_per_angstrom": 0.064, "dopants": {"Dy": {"effective_coordination_number": 4.99, "oxygen_bond_angstrom": 2.23, "share_of_its_oxygens_on_Si": 0.47, "share_of_its_oxygens_on_Hf": 0.71}, "Lu": {"effective_coordination_number": 4.91, "oxygen_bond_angstrom": 2.214, "share_of_its_oxygens_on_Si": 0.35, "share_of_its_oxygens_on_Hf": 0.71}}, "Si_O_Si_bridges": 41, "oxygens_on_one_Si": 14, "O_O_bonds": 0}, "structure_from_the_learned_potentials": {"cell_angstrom": [10.5, 10.5, 29.0], "elements": "O Si O Si O O O Si Si Si Si O O O O O O O Si O O O O O O O O Si Si O O O Si Si Si Si O O O O O Si O Si Si O O Si O O O Si Si Si O O Si O O O O O O O O O O Si Si O O Si O O O O Hf O Hf O Hf O O O O O O O Hf O O O O Hf O Hf Hf Hf Hf Hf O O O O O O O O Hf Hf O O O O O O O O Hf Hf O O Hf O Hf O O Hf O Hf O Hf O O Hf O Hf O Hf Hf O Hf O O O Dy O Dy O Lu O O Lu O O O O Dy O O Lu O Lu Dy", "tags": "11100011011101111000110011011101001011001111000111100000000100000100000112211211111112122112122122112222121111211122211212222222211211212212112211111111111111111111", "positions_angstrom": [[8.336, 4.574, 12.73], [0.258, 7.134, 16.504], [1.859, 0.466, 13.316], [8.991, 2.382, 6.38], [5.299, 9.043, 7.279], [9.316, 6.219, 5.294], [9.548, 1.31, 15.089], [9.106, 10.012, 10.816], [4.609, 7.704, 7.862], [0.662, 5.121, 10.373], [5.247, 2.106, 11.2], [1.953, 0.115, 10.596], [9.418, 9.768, 7.641], [4.322, 1.692, 18.076], [6.952, 5.567, 9.686], [9.772, 5.566, 9.618], [4.277, 5.126, 9.655], [3.86, 3.095, 8.167], [1.38, 1.75, 6.739], [6.755, 5.609, 5.286], [4.918, 9.525, 14.031], [4.954, 7.6, 9.453], [10.026, 8.776, 5.293], [5.055, 3.831, 6.028], [4.349, 1.532, 14.62], [6.452, 2.248, 10.057], [8.08, 2.36, 7.734], [1.314, 6.916, 12.585], [9.932, 4.754, 12.919], [8.706, 0.866, 9.963], [10.437, 7.407, 7.492], [7.845, 9.3, 11.472], [5.292, 5.45, 5.96], [2.692, 6.386, 6.311], [2.79, 1.042, 9.522], [8.342, 5.941, 8.92], [5.508, 6.467, 11.638], [10.349, 3.635, 14.024], [0.071, 2.704, 6.652], [8.96, 0.892, 5.675], [1.772, 4.27, 9.559], [1.267, 10.21, 12.024], [0.192, 4.174, 11.583], [5.368, 0.627, 13.826], [9.948, 10.167, 6.143], [8.339, 5.241, 7.479], [8.464, 3.611, 5.461], [7.516, 1.511, 9.052], [10.172, 0.03, 11.946], [6.929, 0.877, 14.266], [10.355, 6.332, 13.068], [4.161, 2.634, 6.645], [5.199, 0.071, 7.794], [8.218, 5.172, 5.86], [0.951, 0.298, 6.141], [2.693, 2.35, 5.973], [10.4, 7.28, 5.861], [2.547, 5.174, 7.404], [3.906, 0.121, 8.772], [10.043, 8.952, 9.943], [8.208, 7.57, 8.76], [5.4, 6.366, 7.327], [3.919, 6.022, 5.277], [6.625, 0.3, 8.502], [1.715, 1.569, 8.302], [3.733, 2.009, 10.503], [4.995, 1.237, 6.668], [9.597, 8.398, 8.491], [3.162, 4.442, 8.732], [3.12, 7.67, 7.205], [1.366, 6.71, 5.459], [5.466, 6.136, 10.072], [4.03, 4.769, 17.439], [1.673, 9.931, 23.719], [1.674, 6.434, 23.723], [5.349, 6.443, 20.07], [8.505, 4.268, 19.722], [1.672, 2.931, 23.72], [5.73, 7.932, 15.687], [2.671, 3.489, 19.602], [3.84, 8.114, 19.491], [0.194, 6.384, 20.121], [1.914, 0.236, 16.058], [7.423, 3.797, 15.184], [6.795, 6.487, 16.613], [4.078, 4.684, 21.71], [8.179, 6.302, 19.888], [9.328, 4.689, 21.708], [2.824, 8.182, 23.295], [10.358, 9.848, 20.074], [5.279, 10.153, 19.994], [9.332, 8.181, 21.71], [1.392, 5.995, 16.802], [2.821, 1.182, 23.292], [6.599, 1.184, 21.906], [8.128, 4.958, 16.605], [0.238, 9.932, 22.19], [5.489, 6.433, 22.194], [9.449, 7.963, 19.652], [6.69, 6.933, 18.617], [9.325, 1.188, 21.707], [1.353, 4.684, 21.905], [9.364, 9.936, 23.658], [9.362, 2.936, 23.659], [5.078, 8.043, 17.947], [9.366, 6.433, 23.665], [9.426, 6.378, 16.028], [7.948, 2.208, 19.494], [0.98, 9.953, 17.615], [4.276, 4.654, 19.402], [6.603, 4.685, 21.904], [3.719, 7.573, 15.621], [10.368, 3.1, 20.096], [4.728, 4.771, 14.883], [4.074, 1.183, 21.709], [6.925, 6.433, 23.722], [4.115, 9.934, 23.667], [7.785, 8.56, 18.801], [6.052, 1.318, 19.071], [8.07, 1.184, 23.291], [0.054, 8.006, 17.914], [4.115, 6.431, 23.663], [8.074, 8.182, 23.294], [1.358, 8.183, 21.904], [2.821, 4.681, 23.294], [6.922, 2.935, 23.721], [6.605, 8.182, 21.905], [5.485, 2.934, 22.193], [6.924, 9.932, 23.72], [8.047, 0.412, 16.196], [2.54, 9.511, 18.874], [5.486, 9.932, 22.194], [6.751, 1.465, 17.183], [9.543, 4.425, 18.021], [0.236, 2.934, 22.19], [1.098, 1.248, 18.602], [8.072, 4.684, 23.293], [1.35, 1.183, 21.903], [9.751, 1.233, 19.506], [0.238, 6.434, 22.194], [5.4, 2.976, 20.086], [3.032, 5.536, 15.52], [4.08, 8.189, 21.712], [4.112, 2.933, 23.662], [0.837, 8.385, 15.648], [6.183, 5.07, 13.33], [2.918, 6.344, 19.391], [1.184, 4.928, 18.87], [1.434, 6.422, 11.023], [4.489, 2.908, 16.216], [5.379, 0.688, 12.126], [5.548, 3.286, 12.229], [2.558, 9.178, 14.681], [6.969, 4.699, 18.354], [9.462, 0.224, 17.679], [2.356, 6.382, 13.685], [6.414, 7.237, 13.951], [6.067, 8.528, 12.282], [7.134, 9.244, 15.985], [1.517, 8.594, 12.53], [1.186, 1.957, 14.836], [2.442, 3.498, 15.617], [2.958, 1.353, 19.631], [8.356, 2.494, 13.72]]}, "structure_after_r2SCAN": {"cell_angstrom": [10.5, 10.5, 29.0], "elements": "O Si O Si O O O Si Si Si Si O O O O O O O Si O O O O O O O O Si Si O O O Si Si Si Si O O O O O Si O Si Si O O Si O O O Si Si Si O O Si O O O O O O O O O O Si Si O O Si O O O O Hf O Hf O Hf O O O O O O O Hf O O O O Hf O Hf Hf Hf Hf Hf O O O O O O O O Hf Hf O O O O O O O O Hf Hf O O Hf O Hf O O Hf O Hf O Hf O O Hf O Hf O Hf Hf O Hf O O O Dy O Dy O Lu O O Lu O O O O Dy O O Lu O Lu Dy", "tags": "11100011011101111000110011011101001011001111000111100000000100000100000112211211111112122112122122112222121111211122211212222222211211212212112211111111111111111111", "positions_angstrom": [[8.273, 4.814, 12.591], [0.12, 7.415, 16.344], [1.756, 0.663, 13.236], [8.991, 2.382, 6.38], [5.299, 9.043, 7.279], [9.316, 6.219, 5.294], [9.406, 1.562, 14.956], [9.065, 10.04, 10.79], [4.609, 7.704, 7.862], [0.679, 5.196, 10.36], [5.234, 2.221, 11.137], [1.947, 0.174, 10.566], [9.418, 9.768, 7.641], [4.134, 1.943, 17.93], [6.941, 5.579, 9.672], [9.776, 5.566, 9.588], [4.286, 5.138, 9.629], [3.86, 3.095, 8.167], [1.38, 1.75, 6.739], [6.755, 5.609, 5.286], [4.833, 9.718, 13.939], [4.943, 7.622, 9.44], [10.026, 8.776, 5.293], [5.055, 3.831, 6.028], [4.218, 1.704, 14.486], [6.426, 2.316, 9.983], [8.08, 2.36, 7.734], [1.286, 7.063, 12.48], [9.854, 4.999, 12.867], [8.695, 0.906, 9.943], [10.437, 7.407, 7.492], [7.774, 9.356, 11.406], [5.292, 5.45, 5.96], [2.692, 6.386, 6.311], [2.801, 1.08, 9.507], [8.342, 5.941, 8.92], [5.457, 6.553, 11.594], [10.194, 3.929, 14.039], [0.071, 2.704, 6.652], [8.96, 0.892, 5.675], [1.782, 4.3, 9.579], [1.223, 10.318, 11.979], [0.21, 4.326, 11.624], [5.277, 0.813, 13.722], [9.948, 10.167, 6.143], [8.339, 5.241, 7.479], [8.464, 3.611, 5.461], [7.5, 1.53, 9.039], [10.125, 0.067, 11.908], [6.817, 1.135, 14.152], [10.279, 6.583, 12.921], [4.161, 2.634, 6.645], [5.199, 0.071, 7.794], [8.218, 5.172, 5.86], [0.951, 0.298, 6.141], [2.693, 2.35, 5.973], [10.4, 7.28, 5.861], [2.547, 5.174, 7.404], [3.906, 0.121, 8.772], [10.017, 8.968, 9.941], [8.208, 7.57, 8.76], [5.4, 6.366, 7.327], [3.919, 6.022, 5.277], [6.625, 0.3, 8.502], [1.715, 1.569, 8.302], [3.714, 2.096, 10.456], [4.995, 1.237, 6.668], [9.597, 8.398, 8.491], [3.162, 4.442, 8.732], [3.12, 7.67, 7.205], [1.366, 6.71, 5.459], [5.462, 6.157, 10.054], [3.881, 5.029, 17.304], [1.447, 10.239, 23.564], [1.448, 6.741, 23.568], [5.156, 6.751, 19.919], [8.327, 4.577, 19.562], [1.446, 3.238, 23.564], [5.588, 8.198, 15.549], [2.482, 3.784, 19.446], [3.658, 8.407, 19.334], [-0.016, 6.675, 19.964], [1.75, 0.536, 15.982], [7.307, 4.064, 15.042], [6.672, 6.782, 16.473], [3.852, 4.991, 21.555], [7.985, 6.607, 19.74], [9.102, 4.996, 21.554], [2.598, 8.489, 23.14], [10.156, 10.144, 19.912], [5.064, 10.453, 19.842], [9.106, 8.488, 21.555], [1.243, 6.267, 16.662], [2.594, 1.489, 23.137], [6.373, 1.491, 21.751], [7.997, 5.257, 16.456], [0.012, 10.239, 22.035], [5.263, 6.74, 22.039], [9.249, 8.264, 19.498], [6.508, 7.224, 18.468], [9.099, 1.495, 21.552], [1.127, 4.991, 21.75], [9.138, 10.243, 23.503], [9.136, 3.243, 23.504], [4.89, 8.323, 17.78], [9.14, 6.74, 23.51], [9.29, 6.666, 15.843], [7.753, 2.512, 19.327], [0.779, 10.248, 17.513], [4.08, 4.957, 19.264], [6.377, 4.992, 21.749], [3.578, 7.793, 15.455], [10.165, 3.416, 19.938], [4.62, 4.965, 14.794], [3.848, 1.49, 21.554], [6.699, 6.74, 23.568], [3.889, 10.242, 23.512], [7.585, 8.862, 18.658], [5.862, 1.608, 18.918], [7.844, 1.491, 23.136], [-0.141, 8.294, 17.742], [3.889, 6.738, 23.508], [7.848, 8.49, 23.139], [1.132, 8.49, 21.748], [2.595, 4.988, 23.138], [6.696, 3.242, 23.566], [6.379, 8.489, 21.75], [5.259, 3.242, 22.038], [6.698, 10.239, 23.565], [7.879, 0.698, 16.064], [2.344, 9.793, 18.735], [5.26, 10.239, 22.039], [6.556, 1.768, 17.015], [9.382, 4.732, 17.861], [0.009, 3.241, 22.035], [0.9, 1.542, 18.485], [7.846, 4.991, 23.138], [1.123, 1.49, 21.748], [9.549, 1.543, 19.368], [0.011, 6.742, 22.039], [5.194, 3.266, 19.922], [2.914, 5.754, 15.424], [3.854, 8.496, 21.557], [3.886, 3.24, 23.507], [0.732, 8.642, 15.485], [6.109, 5.254, 13.297], [2.73, 6.644, 19.231], [0.996, 5.227, 18.728], [1.417, 6.557, 10.913], [4.379, 3.119, 16.081], [5.325, 0.796, 12.03], [5.57, 3.395, 12.163], [2.474, 9.499, 14.645], [6.812, 4.993, 18.194], [9.265, 0.525, 17.556], [2.279, 6.405, 13.538], [6.302, 7.441, 13.845], [5.938, 8.666, 12.166], [6.962, 9.533, 15.878], [1.553, 8.731, 12.475], [1.046, 2.216, 14.731], [2.33, 3.713, 15.505], [2.772, 1.65, 19.495], [8.234, 2.756, 13.592]]}, "notes_on_the_results": {"known_limit": "Where our DFT code holds a lanthanide's 4f shell in the core, it uses pslibrary's PAW files with an added f projector. That projector was set by agreement with VASP, so a repeat in VASP isn't wholly independent. "}, "run_times": ["melt and quench of 2 cells with the learned potential PET-MAD, 64 runs (164 atoms): 3,044 to 5,144 s each on 4 vCPUs (AMD EPYC).", "r²SCAN relaxation in our DFT code, 128 runs (164 atoms): 127 to 1,263 s each on 16 vCPUs (AMD EPYC, Intel Xeon).", "HSE06 single point in our DFT code, 4 runs (164 atoms): 567 to 900 s each on 16 vCPUs (AMD EPYC)."]}